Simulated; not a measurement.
{"conductor": "Mo (bcc)", "boundary": "Σ5 (210)[001] symmetric tilt boundary", "disorientation_deg": 36.9, "guest": "C", "series": ["The resistance that guests add to the Σ5 (210)[001] symmetric tilt boundary of Mo (bcc)", "The resistance that C adds to conductors' grain boundaries"], "method": "Landauer transmission at zero bias between two semi-infinite perfect crystals, from plane-wave PAW DFT in our DFT code, in r²SCAN, PBEsol and LAK (the meta-GGA of Lebeda, Aschebrock and Kümmel), all on one structure. The junction's potential comes from a slab of 278 atoms, with about 15 Å or more of each crystal, k-points that span 38 Å or more, a Gaussian smearing of 0.1 eV and no search for lower electronic states. Each crystal's potential comes from a bulk run of its own. The plane waves fade out smoothly around 450 eV in r²SCAN, 390 eV in PBEsol and 570 eV in LAK. The conductance per area, G, is averaged over the electrons' energies at 300 K, with the atoms at rest, and is summed over 352 inequivalent k-points in r²SCAN, which the program refined. With G₁ and G₂ the perfect crystals' ballistic conductances, the specific resistance is 1/G − (1/G₁ + 1/G₂)/2, a formula that takes the arriving electrons' directions to be randomised. 1 fΩ m² is 10⁻¹⁵ Ω m². Those sizes and methods are of the cell with 1.13 guests per nm². The clean boundary has the same cutoffs, in its own repeat.", "structure_found_by": "The clean boundary is flat, ordered and at 0 K. 8,089 trials on interatomic potentials, ranked by the learned potential PET-MAD, proposed its forms. r²SCAN relaxed the best in a periodic bicrystal, whose boundaries are about 13 Å apart, and this is the lowest that ended soundly, or the simplest that ties with it. It was then set between two perfect crystals at r²SCAN's lattice, which were held at the offset of that bicrystal's grains, and r²SCAN relaxed the 19 Å between them again, in a slab with about 7 Å or more of each. At 1.13 guests per nm², a learned potential proposed the guest's sites, r²SCAN relaxed 18 of them, and the lowest sound one was taken. Every cell was relaxed as a bicrystal with guests at one of its two boundaries, whose grains could part and slide, and then between perfect crystals as the clean one was. The guests are an ordered array, and not a random one. The dilute guest had no moment over 0.1 μB, so no cell has spin.", "tests": "On 15 ordered grain boundaries in 11 conductors, 25 Å of each crystal in the slab changed the resistance by at most 0.5%. Relaxing a region about 10 Å thicker around each of those boundaries changed its resistance by at most 2%. As a second code, SIESTA with TBtrans repeated 200 of our smaller ordered boundaries in PBEsol, on the same structures and by the same formula. Of those, 95 had a guest, and 183 were drawn at random. It gave no result on 2 more. Our DFT code's whole resistance differed from SIESTA's by a median 1.3%, and by at most 20%. In seven null tests, in which the guest was the host's own atom in a shaken supercell, the resistance came within 1.5% of the clean boundary's, and our margin for a real change is twice that. Without the refined run, what the guests add in the main method moved by a median 0.2% of the clean boundary's resistance, and by at most 3%, in 51 cells of 19 cases. A null test at copper's coherent twin was then 3.6% off, so without that run the margin is 7% at a boundary that reflects under a tenth.", "lab_check": "We found no usable measurement of what a known amount of an impurity adds to a boundary's resistance. On elemental metals' clean boundaries this method missed its lab check, as in earlier studies, since real polycrystals resisted up to several times as much.", "the_dilute_site": {"about": "In r²SCAN, PBEsol and RPBE, on r²SCAN's structures, scaled to each method's lattice, at a fixed length and at 0 K. A negative energy favours the boundary over the guest's lowest site in the bulk. In 20 tests, twice the area moved such an energy by about 0.04 eV on average (3 to 6% of the mean size), and by 0.2 eV at most. The lab check above isn't of these energies.", "sort": "an added atom", "distance_from_the_boundary's_plane_A": 1.13, "segregation_energy_eV": {"r²SCAN": -2.31, "PBEsol": -2.34, "RPBE": -2.1}}, "by_coverage": [{"guests_per_nm2": 1.13, "guests'_spacing_along_their_rows_and_between_those_A": [7.0, 12.6], "doubts": ["Some of these results are doubtful; see the notes after them."], "results": {"r²SCAN": {"specific_resistance_fOhm_m2": 0.936, "conductance_per_fOhm_m2": 0.5678, "perfect_crystal's_ballistic_conductance_per_fOhm_m2": 1.21, "percent_of_channels_reflected": 53.1, "program's_estimate_of_the_k_sum's_error_in_the_conductance_percent": 0.8}, "PBEsol": {"specific_resistance_fOhm_m2": 0.894, "conductance_per_fOhm_m2": 0.5909, "perfect_crystal's_ballistic_conductance_per_fOhm_m2": 1.25, "percent_of_channels_reflected": 52.8, "program's_estimate_of_the_k_sum's_error_in_the_conductance_percent": 0.8}, "LAK": {"specific_resistance_fOhm_m2": 0.99, "conductance_per_fOhm_m2": 0.5414, "perfect_crystal's_ballistic_conductance_per_fOhm_m2": 1.17, "percent_of_channels_reflected": 53.6, "program's_estimate_of_the_k_sum's_error_in_the_conductance_percent": 0.8}}, "clean_boundary's_specific_resistance_fOhm_m2": {"r²SCAN": 0.946, "PBEsol": 0.908, "LAK": 0.991}, "added_resistance_fOhm_m2": {"r²SCAN": -0.01, "PBEsol": -0.014, "LAK": -0.001}, "added_as_percent_of_the_clean": {"r²SCAN": -1, "PBEsol": -2, "LAK": 0}, "agreement": "The change is within our margin of 3% in every method.", "in_r²SCAN": {"guest's_neighbours_within_1.25_times_its_shortest_bonds_A": {"Mo": [2.22, 2.22, 2.22, 2.23, 2.23, 2.29, 2.29, 2.54]}, "widening_over_the_clean_boundary_A": 0.03, "grains'_slide_from_the_start_A": 0.12, "largest_change_in_a_distance_under_3.5_A_from_the_start_A": 0.04, "guest's_Bader_charge_e": -1.53}, "notes_on_the_results": {"doubts": ["In r²SCAN and PBEsol and LAK this cell or the clean one lacks the second, refined self-consistent run, so their difference is less sure."]}}], "the_boundary": {"about": "In r²SCAN, for the clean boundary in the periodic bicrystal. A bond joins atoms within 3.8 Å. An atom is disturbed if its neighbours lie, as a root mean square, over a tenth of the shortest bond from their places in either grain.", "lattice_constants_A": [3.151, 3.151, 3.151], "energy_J_m2": 2.16, "excess_volume_A3_per_A2": 0.24, "repeat's_area_A2": 88.8, "the_boundary's_plane_is": "no mirror or glide plane", "disturbed_atoms_per_nm2": 34.9, "net_bonds_missing_per_nm2": 2.3, "shortest_distances_A": {"bicrystal": {"Mo–Mo": 2.51}, "bulk": {"Mo–Mo": 2.73}}}, "structure_at_1.13_guests_per_nm2": {"guest's_place_among_the_atoms_between_counted_from_0": 61, "repeat_in_the_plane_A": [[12.6031, 0.0, 0.0], [0.0, 7.0453, 0.0]], "lower_crystal": {"fills_the_heights_below_A": 3.377, "vectors_A": [[3.1508, 0.0, 0.0], [0.0, 7.0453, 0.0], [-1.5754, 2.1136, 0.7045]], "atoms_A": [["Mo", 8.685, 7.048, 6.547]]}, "atoms_between_A": [["Mo", 2.386, 5.64, 3.728], ["Mo", 5.534, 5.642, 3.733], ["Mo", 8.682, 5.64, 3.728], ["Mo", 11.836, 5.64, 3.722], ["Mo", 0.811, 0.711, 4.432], ["Mo", 3.962, 0.711, 4.438], ["Mo", 7.107, 0.711, 4.438], ["Mo", 10.258, 0.711, 4.432], ["Mo", 11.836, 2.821, 5.131], ["Mo", 2.388, 2.818, 5.138], ["Mo", 5.534, 2.821, 5.152], ["Mo", 8.681, 2.818, 5.138], ["Mo", 10.257, 4.94, 5.835], ["Mo", 0.811, 4.94, 5.835], ["Mo", 3.962, 4.937, 5.844], ["Mo", 7.106, 4.937, 5.844], ["Mo", 11.836, 0.01, 6.539], ["Mo", 2.39, 0.007, 6.55], ["Mo", 8.678, 0.007, 6.55], ["Mo", 5.534, 0.002, 6.572], ["Mo", 0.81, 2.117, 7.255], ["Mo", 10.258, 2.117, 7.255], ["Mo", 3.962, 2.116, 7.272], ["Mo", 7.107, 2.116, 7.272], ["Mo", 11.836, 4.221, 7.915], ["Mo", 2.386, 4.216, 7.932], ["Mo", 8.682, 4.216, 7.932], ["Mo", 5.534, 4.215, 7.977], ["Mo", 0.815, 6.365, 8.64], ["Mo", 10.254, 6.365, 8.64], ["Mo", 3.969, 6.353, 8.671], ["Mo", 7.1, 6.354, 8.671], ["Mo", 11.836, 1.421, 9.377], ["Mo", 2.391, 1.402, 9.378], ["Mo", 8.677, 1.403, 9.378], ["Mo", 5.534, 1.376, 9.422], ["Mo", 0.794, 3.524, 10.036], ["Mo", 10.274, 3.524, 10.036], ["Mo", 3.949, 3.508, 10.067], ["Mo", 7.119, 3.508, 10.067], ["Mo", 11.835, 5.689, 10.611], ["Mo", 2.364, 5.653, 10.649], ["Mo", 8.704, 5.653, 10.649], ["Mo", 5.534, 5.61, 10.824], ["Mo", 0.841, 0.706, 11.614], ["Mo", 10.227, 0.707, 11.614], ["Mo", 3.995, 0.594, 11.67], ["Mo", 7.073, 0.595, 11.67], ["Mo", 2.361, 2.858, 12.088], ["Mo", 8.707, 2.858, 12.088], ["Mo", 11.835, 2.865, 12.1], ["Mo", 5.534, 2.86, 12.103], ["Mo", 0.571, 5.285, 12.809], ["Mo", 10.496, 5.285, 12.809], ["Mo", 3.043, 5.309, 13.117], ["Mo", 8.024, 5.309, 13.117], ["Mo", 5.533, 5.166, 13.412], ["Mo", 0.83, 2.697, 14.158], ["Mo", 10.237, 2.697, 14.158], ["Mo", 3.964, 2.721, 14.16], ["Mo", 7.103, 2.721, 14.16], ["C", 11.835, 4.231, 14.24], ["Mo", 11.835, 0.501, 14.477], ["Mo", 2.331, 0.489, 14.549], ["Mo", 8.735, 0.489, 14.549], ["Mo", 5.533, 0.571, 14.589], ["Mo", 0.77, 5.429, 15.439], ["Mo", 10.296, 5.429, 15.439], ["Mo", 3.949, 5.493, 15.579], ["Mo", 7.118, 5.493, 15.578], ["Mo", 2.392, 3.341, 16.197], ["Mo", 8.675, 3.341, 16.197], ["Mo", 5.533, 3.355, 16.196], ["Mo", 11.835, 3.291, 16.251], ["Mo", 0.81, 1.18, 16.816], ["Mo", 10.257, 1.18, 16.815], ["Mo", 3.958, 1.218, 16.843], ["Mo", 7.109, 1.218, 16.843], ["Mo", 11.835, 6.17, 17.531], ["Mo", 2.375, 6.178, 17.556], ["Mo", 8.692, 6.178, 17.556], ["Mo", 5.533, 6.182, 17.564], ["Mo", 0.813, 4.032, 18.283], ["Mo", 10.254, 4.032, 18.283], ["Mo", 3.957, 4.032, 18.296], ["Mo", 7.11, 4.032, 18.296], ["Mo", 11.835, 1.914, 18.972], ["Mo", 2.379, 1.927, 18.962], ["Mo", 8.688, 1.927, 18.962], ["Mo", 5.533, 1.928, 18.969], ["Mo", 0.806, 6.86, 19.664], ["Mo", 10.261, 6.86, 19.664], ["Mo", 3.953, 6.863, 19.674], ["Mo", 7.114, 6.863, 19.674], ["Mo", 2.382, 4.751, 20.386], ["Mo", 11.835, 4.75, 20.373], ["Mo", 8.685, 4.751, 20.386], ["Mo", 5.533, 4.754, 20.38], ["Mo", 3.956, 2.63, 21.086], ["Mo", 0.807, 2.63, 21.084], ["Mo", 10.26, 2.63, 21.084], ["Mo", 7.11, 2.63, 21.086], ["Mo", 5.533, 0.522, 21.789], ["Mo", 2.38, 0.521, 21.786], ["Mo", 11.835, 0.519, 21.786], ["Mo", 8.687, 0.521, 21.786], ["Mo", 7.109, 5.45, 22.495], ["Mo", 3.957, 5.45, 22.495], ["Mo", 0.807, 5.45, 22.495], ["Mo", 10.26, 5.45, 22.495]], "upper_crystal": {"fills_the_heights_above_A": 22.846, "vectors_A": [[-3.1508, 0.0, 0.0], [0.0, -7.0453, 0.0], [1.5754, -2.1136, 0.7045]], "atoms_A": [["Mo", 0.807, -0.187, 19.676]]}}, "run_times": ["r²SCAN relaxation between two leads, in our DFT code (189 atoms): 23 s on one H200.", "r²SCAN relaxation of a bicrystal and its third vector, in our DFT code, 2 runs (146 to 147 atoms): 109 to 200 s each on 32 vCPUs (Intel Xeon).", "r²SCAN relaxation between two leads, in our DFT code (190 atoms): 604 s on 32 vCPUs (Intel Xeon).", "r²SCAN transmission in our DFT code, 2 runs (277 to 278 atoms): 12,319 to 21,284 s each on 32 vCPUs (Intel Xeon).", "PBEsol transmission in our DFT code, 2 runs (277 to 278 atoms): 7,174 to 12,515 s each on 32 vCPUs (AMD EPYC, AMD EPYC 9755).", "LAK transmission in our DFT code, in which at least one calculation stopped for want of memory (278 atoms): 1,175 s on 32 vCPUs (Intel Xeon).", "LAK transmission in our DFT code, 2 runs (277 to 278 atoms): 614 to 620 s each on one H100.", "transmission in our DFT code, with no result as it passed its time limit: 36,004 s on 32 vCPUs (Intel Xeon)."]}